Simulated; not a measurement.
{"formula": "Ca2Ag4Ga3Sn", "space_group": "P-4m2", "property": "Bader charges", "method": {"name": "r²SCAN, with Bader's analysis of the density", "program": "our DFT code", "known_error": "In our tests on over 100 crystals, our DFT code's and VASP's mean charges of an element differed by 0.01 e in the median, and by about 0.3 e at most, in perchlorates, where our DFT code's match a calculation with all the electrons."}, "notes": ["Sites are numbered by element in the order of the structure's list, and are given only where an element's atoms differ by 0.05 e or more.", "A Bader charge is not an oxidation state: in a salt it's usually smaller, and in an alloy it also counts how the atoms share the space.", "Our own script averages the atoms' charges, and gives any maximum of the density on a bond between two like atoms of a non-metal or metalloid to those atoms.", "Electrons between the atoms, as in an electride, count as an atom's unless the density has a maximum there.", "The values leave out spin–orbit coupling.", "The remaining notes are on the crystal's structure and ground state.", "r²SCAN puts grey tin, the reference for Sn, about 0.1 eV per atom too far below white tin, the metal (against the real difference in Mehl et al., arXiv:2010.07168). So a metal's formation energy can be about 0.1 eV too high for each Sn atom, as our fit to measured intermetallics also finds, with a wide scatter. That changes its energy above the hull only where elemental Sn is a competing phase."], "values": {"mean_charges_e": {"Ca": 1.44, "Ag": -0.65, "Ga": -0.07, "Sn": -0.06}, "charges_of_unlike_sites_e": {"Ag1": -0.57, "Ag2": -0.57, "Ag3": -0.74}, "mean_basin_volumes_Å3": {"Ca": 15.3, "Ag": 24.3, "Ga": 20.4, "Sn": 26.2}}, "structure": {"cell": {"a": 4.42, "c": 11.019}, "sites": [["Ca", "2g", 0, 0.5, 0.2402], ["Ag", "1a", 0, 0, 0], ["Ag", "1b", 0.5, 0.5, 0], ["Ag", "2g", 0, 0.5, 0.6492], ["Ga", "1c", 0.5, 0.5, 0.5], ["Ga", "2g", 0, 0.5, 0.877], ["Sn", "1d", 0, 0, 0.5]], "relaxed_in": "r²SCAN", "starting_structure": "a calculated one from the Alexandria database"}, "ground_state": {"method": "r²SCAN", "program": "our DFT code", "energy_above_hull_meV_per_atom": 98, "magnetic_order": "none"}, "run_times": {"this_property": ["Our DFT code, r²SCAN single point with Bader charges (10 atoms, 384 k-points): 44 s on 4 vCPUs (AMD EPYC)."]}}